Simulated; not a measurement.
{"subject": "Segregation of W in place of Si to the coincidence interface of tetragonal MoSi2(110) with Ti-terminated TiN(111)", "series": ["Guests in place of Si at the coincidence interface of tetragonal MoSi2(110) with Ti-terminated TiN(111), in which the guest changes", "W in place of Si at the interfaces of MoSi2 (C11b), in which the other material or the faces that meet changes"], "method": "Plane-wave PAW r²SCAN, at a cutoff of 510 eV, with no spin–orbit coupling, zero-point energy or entropy. The periodic cell has 135 sites and one guest for every 0.71 nm² of the interface, 9.0 Å from its images. Its size is fixed, and its second interface, whose atoms are held, is 13.6 Å away across the MoSi2. The learned potential PET-MAD proposed forms at the interface from 63 starts. r²SCAN relaxed 7 of those forms, mostly the likeliest to be lowest. The perfect crystal, in a cell of 81 sites, was searched likewise. Throughout, the perfect crystal included, the guest replaces one Si atom. It may prefer another sort of site, which isn't compared here. A guest beside a vacancy wasn't tried, and a large one may lie lower there. Nor was it tried on the sites of the TiN or inside that, where it may lie lower. Relaxations ran to 0.015 eV/Å, looser than the program's default, on 6 k-points with a Gaussian smearing of 0.25 eV. Each energy is a single point on 35 k-points, at a smearing of 0.15 eV, with a search for lower electronic states, extrapolated to no smearing. In those the program solves a few k-points and interpolates to the rest, which isn't its default, and the search's trials take a coarser mesh. The other cells' meshes are about as dense. The other methods are such single points on r²SCAN's lowest structures, scaled to their own volume of MoSi2: PBEsol (480 eV, lengths × 0.9978) and RPBE (480 eV, lengths × 1.0101). Neighbours are an element's atoms up to 1.25 times as far as its nearest. A segregation energy is a form's energy less that of the guest's lowest form in the perfect crystal, so a negative one means that the interface binds it. The perfect crystal's lowest form was also relaxed in r²SCAN in a cell of 432 sites. That changes its lowest energy by -0.20 eV in r²SCAN, -0.18 eV in PBEsol and -0.17 eV in RPBE, and the segregation energies count from there. Whether the guest would dissolve or precipitate isn't tested.", "known_errors": "In our tests on 6 cases at interfaces, twice the area moved the lowest segregation energy by 0.04 eV on average (8% of the mean size, and at most 0.11 eV), and the change in the work of separation by 0.07 eV on average (8% of the mean size, and at most 0.18 eV). Harder searches on other potentials found a form over 0.05 eV lower, in the bulk or at the interface, in none of 20 random cases, and on the faces in 4 of 20. None of those tests had a compound wire or SiO2. In MoSi2 and WSi2 a defect's energy can converge slowly with the cell's size. So a weak binding's sign may differ at a lower coverage. ", "lab_check": "Too few measurements could be compared to pass or fail our segregation energies at interfaces. Against the only one, a loosely measured enthalpy at Al's interface with Al₂O₃, r²SCAN bound the guest too weakly, by 57% of the measured size.", "clean_interface": {"method": "r²SCAN", "surface_cells_of_wire_and_partner": [4, 9], "angle_between_their_shortest_lattice_vectors_deg": 0.1, "wire_strain_percent": 0, "partner_principal_strains_percent": [0.9, 0.6], "wire_thickness_A": 13.6, "partner_thickness_A": 9.6, "wire_atoms_in_a_full_layer": 12, "wire_atoms_added_at_the_interface": 0, "wires_outer_layers": [{"atoms": 12, "spacing_from_the_partners_first_layer_A": 2.34}], "pairs_across_the_interface": {"Mo-N": {"shortest_A": 3.6}, "Mo-Ti": {"shortest_A": 2.52, "within_3.77_A": {"pairs_per_nm2": 24.0, "mean_A": 3.26}}, "Si-N": {"shortest_A": 3.49}, "Si-Ti": {"shortest_A": 2.47, "within_3.25_A": {"pairs_per_nm2": 19.8, "mean_A": 2.66}}}, "work_of_separation_J_m2": 4.33, "work_of_parting_one_layer_within_the_wire_J_m2": 3.93, "found_by": "learned potentials' searches over translations and the number of the wire's formula units, with the lowest forms relaxed in r²SCAN. The orientation and termination were chosen, and the interface was kept sharp."}, "in_the_perfect_crystal": [{"form": "in place of Si", "r²SCAN": {"site_without_the_guest": {"neighbours": "9 Si at a mean 2.88 Å and 5 Mo at a mean 2.60 Å", "Voronoi_volume_A3": 13.4}, "guest_to_neighbours_A": {"Mo": [2.62, 2.62, 2.62, 2.62, 2.63], "Si": [2.62, 2.68, 2.68, 2.68, 2.68, 3.19, 3.2, 3.2, 3.2]}, "guest_Voronoi_volume_A3": 13.8, "largest_move_of_the_host_A": 0.05, "guest_Bader_charge_e": 0.39, "guest_Hirshfeld_moment_muB": 0.0}, "PBEsol": {"guest_Hirshfeld_moment_muB": 0.0}, "RPBE": {"guest_Hirshfeld_moment_muB": 0.0}}], "at_the_interface": [{"form": "in place of Si, 1.1 Å from the plane", "such_places_per_nm2": 1.41, "r²SCAN": {"site_without_the_guest": {"neighbours": "4 Si at a mean 2.66 Å, 4 Mo at a mean 2.63 Å and 3 Ti at a mean 2.88 Å", "Voronoi_volume_A3": 14.2}, "guest_to_neighbours_A": {"Si": [2.61, 2.61, 2.68, 2.75], "Mo": [2.61, 2.65, 2.65, 2.94], "Ti": [2.68, 2.68, 3.26], "N": [3.41, 4.06, 4.06]}, "guest_Voronoi_volume_A3": 14.7, "largest_move_of_the_host_A": 0.16, "guest_Bader_charge_e": -0.23, "guest_Hirshfeld_moment_muB": 0.0, "segregation_energy_eV": -1.97}, "PBEsol": {"guest_Hirshfeld_moment_muB": 0.0}, "RPBE": {"guest_Hirshfeld_moment_muB": 0.0}}, {"form": "in place of Si, 1.1 Å from the plane (the roomiest site)", "such_places_per_nm2": 1.41, "r²SCAN": {"site_without_the_guest": {"neighbours": "4 Mo at a mean 2.62 Å, 6 Si at a mean 2.85 Å, 3 Ti at a mean 2.91 Å and 3 N at a mean 3.94 Å", "Voronoi_volume_A3": 14.2}, "guest_to_neighbours_A": {"Mo": [2.58, 2.65, 2.65, 2.92], "Si": [2.64, 2.64, 2.69, 2.73], "Ti": [2.67, 2.68, 3.33], "N": [3.46, 3.99, 3.99]}, "guest_Voronoi_volume_A3": 14.7, "largest_move_of_the_host_A": 0.11, "guest_Bader_charge_e": -0.22, "guest_Hirshfeld_moment_muB": 0.0, "segregation_energy_eV": -1.91}}, {"form": "in place of Si, 1.1 Å from the plane", "such_places_per_nm2": 2.82, "r²SCAN": {"site_without_the_guest": {"neighbours": "4 Mo at a mean 2.62 Å, 5 Si at a mean 2.76 Å, 2 Ti at a mean 2.71 Å and 3 N at a mean 3.94 Å", "Voronoi_volume_A3": 14.2}, "guest_to_neighbours_A": {"Mo": [2.59, 2.64, 2.7, 2.8], "Si": [2.6, 2.62, 2.7, 2.78, 3.19], "Ti": [2.69, 2.7, 3.33], "N": [3.5, 4.0, 4.01]}, "guest_Voronoi_volume_A3": 14.7, "largest_move_of_the_host_A": 0.14, "guest_Bader_charge_e": -0.26, "guest_Hirshfeld_moment_muB": 0.0, "segregation_energy_eV": -1.9}}, {"form": "in place of Si, 1.1 Å from the plane", "such_places_per_nm2": 2.82, "r²SCAN": {"site_without_the_guest": {"neighbours": "4 Si at a mean 2.64 Å, 4 Mo at a mean 2.63 Å and 3 Ti at a mean 2.89 Å", "Voronoi_volume_A3": 14.1}, "guest_to_neighbours_A": {"Si": [2.58, 2.59, 2.68, 2.8], "Mo": [2.62, 2.64, 2.7, 2.82], "Ti": [2.68, 2.7, 3.27], "N": [3.44, 4.08, 4.11]}, "guest_Voronoi_volume_A3": 14.6, "largest_move_of_the_host_A": 0.17, "guest_Bader_charge_e": -0.26, "guest_Hirshfeld_moment_muB": 0.0, "segregation_energy_eV": -1.89}}, {"form": "in place of Si, 1.4 Å from the plane", "such_places_per_nm2": 1.41, "r²SCAN": {"site_without_the_guest": {"neighbours": "4 Mo at a mean 2.57 Å, 6 Si at a mean 2.72 Å and 1 Ti at a mean 2.47 Å", "Voronoi_volume_A3": 13.1}, "guest_off_that_site_A": 0.33, "guest_to_neighbours_A": {"Ti": [2.47], "Mo": [2.59, 2.64, 2.65, 2.79], "Si": [2.64, 2.64, 2.64, 2.72, 3.27, 3.28]}, "guest_Voronoi_volume_A3": 14.8, "largest_move_of_the_host_A": 0.32, "guest_Bader_charge_e": -0.07, "guest_Hirshfeld_moment_muB": 0.0, "segregation_energy_eV": -0.87}}, {"form": "in place of Si, 3.4 Å from the plane", "such_places_per_nm2": 1.41, "r²SCAN": {"site_without_the_guest": {"neighbours": "5 Mo at a mean 2.61 Å and 5 Si at a mean 2.64 Å", "Voronoi_volume_A3": 13.6}, "guest_off_that_site_A": 0.53, "guest_to_neighbours_A": {"Si": [2.49, 2.64, 2.64, 2.81, 2.83, 2.83, 3.05], "Mo": [2.57, 2.59, 2.75, 2.75]}, "guest_Voronoi_volume_A3": 14.6, "largest_move_of_the_host_A": 0.41, "guest_Bader_charge_e": 0.27, "guest_Hirshfeld_moment_muB": 0.0, "segregation_energy_eV": -0.81}}, {"form": "in place of Si, 1.4 Å from the plane (the tightest site)", "such_places_per_nm2": 1.41, "r²SCAN": {"site_without_the_guest": {"neighbours": "4 Mo at a mean 2.58 Å, 6 Si at a mean 2.70 Å and 1 Ti at a mean 2.47 Å", "Voronoi_volume_A3": 12.9}, "guest_off_that_site_A": 0.33, "guest_to_neighbours_A": {"Ti": [2.48], "Mo": [2.58, 2.65, 2.69, 2.76], "Si": [2.59, 2.63, 2.65, 2.67, 3.21]}, "guest_Voronoi_volume_A3": 14.6, "largest_move_of_the_host_A": 0.31, "guest_Bader_charge_e": -0.06, "guest_Hirshfeld_moment_muB": 0.0, "segregation_energy_eV": -0.71}}], "lowest_form": {"segregation_energy_eV": {"r²SCAN": -1.97, "PBEsol": -1.97, "RPBE": -1.86}, "agreement": "The methods agree on the sign. In r²SCAN, PBEsol and RPBE the interface binds the guest. They span 0.11 eV, or 6% of the largest."}, "cohesion": {"method": "The cell is parted between its two materials by 13 Å of vacuum, with a dipole correction, and relaxed. The change in the work of separation is the guest's energy on the faces less that in its lowest form at the interface (Rice and Wang's measure), so a positive one strengthens it and a negative one embrittles it. This is ideal brittle parting, with no plasticity, and it matters only as far as the guest gathers there. r²SCAN relaxed 4 of the potential's forms on the faces. The two materials stay joined at the cell's second interface.", "lab_check": "This sort missed its lab check, of the sign of a guest's effect on adhesion. With the guest in the lowest form that counted on either face, r²SCAN (in some cases r²SCAN+rVV10) had the right sign in 12 of 13 cases where it lowers a measured adhesion, and in 6 of 11 where it raises one (3 of 11 before we found values on oxides' faces unsound, and stopped counting them). With the guest kept on the wire's face those were 9 of 13 and 9 of 11. Most of the measurements are loose, and a bare face can be far more reactive than a real one.", "doubts": ["Some of these results are doubtful; see the notes after them."], "with_the_guest_on_the_face_of_the_wire": {"form": "in place of Si, in the outermost plane of the face of MoSi2", "r²SCAN": {"site_without_the_guest": {"neighbours": "4 Si at a mean 2.61 Å and 4 Mo at a mean 2.61 Å"}, "guest_to_neighbours_A": {"Si": [2.58, 2.65, 2.65, 2.69], "Mo": [2.62, 2.62, 2.63, 2.65]}, "largest_move_of_the_host_A": 0.17, "guest_Bader_charge_e": 0.34, "guest_Hirshfeld_moment_muB": 0.0, "change_in_work_function_eV": 0.33, "segregation_energy_eV": -2.71}, "PBEsol": {"guest_Hirshfeld_moment_muB": 0.0}, "RPBE": {"guest_Hirshfeld_moment_muB": 0.0}, "change_in_work_of_separation_eV_per_guest": {"r²SCAN": -0.74, "PBEsol": -0.62, "RPBE": -0.67}, "at_this_coverage": {"r²SCAN": {"J_m2": -0.17, "percent_of_the_clean_work": -3.9}}, "agreement": "The methods agree on the sign. In r²SCAN, PBEsol and RPBE it lowers the work of separation of the interface. They span 0.12 eV, or 16% of the largest."}, "with_the_guest_on_the_face_of_the_other_material": {"form": "1.9 Å beyond the outermost plane of the face of TiN, with one Si site left empty on the other face", "r²SCAN": {"site_without_the_guest": {"neighbours": "4 Si at a mean 2.61 Å and 4 Mo at a mean 2.61 Å"}, "guest_to_neighbours_A": {"Ti": [2.46, 2.49, 2.58]}, "largest_move_of_the_host_A": 0.09, "guest_Bader_charge_e": -1.01, "guest_Hirshfeld_moment_muB": 1.15, "change_in_work_function_eV": -0.43, "segregation_energy_eV": 0.29}, "PBEsol": {"guest_Hirshfeld_moment_muB": 0.48}, "RPBE": {"guest_Hirshfeld_moment_muB": 0.63}, "change_in_work_of_separation_eV_per_guest": {"r²SCAN": 2.26, "PBEsol": 2.7, "RPBE": 2.1}, "at_this_coverage": {"r²SCAN": {"J_m2": 0.51, "percent_of_the_clean_work": 11.8}}, "agreement": "The methods agree on the sign. In r²SCAN, PBEsol and RPBE it raises the work of this parting, which isn't the easiest. They span 0.60 eV, or 22% of the largest."}, "notes_on_the_results": {"doubts": ["In r²SCAN, PBEsol and RPBE, on the faces, the cell without the guest is magnetic, and the guest can change its moments.", "The clean MoSi2 parts more easily within itself, so this isn't where the joint would break, and its own atoms may also gain by staying on the other face."]}}, "structure": {"about": "The lowest form at the interface, relaxed in r²SCAN, in Å, from the guest outwards. The interface is normal to z.", "cell": [[9.035, 0.0, 0.0], [4.496, 7.837, 0.0], [1.122, 0.65, 23.159]], "atoms": "W 0.00 0.00 0.00; Si -0.07 2.60 -0.15; Si 2.22 -1.36 -0.16; Mo 2.25 1.30 -0.29; Mo -2.31 1.27 -0.30; Mo -0.05 -2.63 -0.31; Ti 0.60 -1.41 2.20; Si -2.27 -1.32 -0.51; Ti -0.92 1.22 2.20; Si 1.06 0.62 -2.46; Mo -1.19 -0.69 -2.59; Ti 2.04 1.18 2.25; Si -1.19 1.91 -2.51; Si 1.06 -1.98 -2.51; N 0.57 0.33 3.35; Ti -2.40 -1.39 2.00; N -0.91 -2.28 3.24; N -2.43 0.34 3.24; Mo 1.06 3.24 -2.51; Mo 3.34 -0.69 -2.51; Si -3.45 0.62 -2.51; Si -1.18 -3.30 -2.51; Ti 3.64 -1.37 2.14; Ti 0.62 3.85 2.14; N 2.14 -2.27 3.24; N -0.90 2.99 3.24; Si -4.53 -0.12 -0.15; Si -2.35 -3.87 -0.15; Si 3.32 1.92 -2.51; Ti -0.91 -0.52 4.47; Si -3.47 -2.01 -2.57; Si -0.08 -0.05 -4.79; N 3.61 0.35 3.28; N 2.10 2.96 3.28; Ti 2.12 -0.53 4.50; Ti 0.60 2.10 4.50; Si 4.54 2.63 -0.17; Mo -4.60 -2.66 -0.31; Mo 2.18 1.26 -4.78; Si -0.07 2.57 -4.77; Si 2.20 -1.34 -4.77; Ti 0.63 -3.14 4.41; Ti -2.41 2.11 4.41; Mo -2.34 1.26 -4.79; Mo -0.07 -2.66 -4.79; Si -2.32 -1.34 -4.79; N -3.89 -2.26 3.24; Ti 5.07 1.24 2.06; Ti 3.59 3.78 2.06; N 0.61 -1.39 5.70; N -0.90 1.22 5.70; Ti -3.90 -0.51 4.45; Ti -2.39 -3.13 4.45; Ti 3.62 2.10 4.46; N 2.13 1.23 5.73; N -2.40 -1.39 5.70; Si -4.61 -0.05 -4.78; Si -2.34 -3.97 -4.78; N 5.10 2.96 3.24; N 3.65 -1.38 5.70; N 0.62 3.85 5.70; Mo 5.56 3.22 -2.54; Ti 0.63 0.37 6.97; Si 4.44 2.57 -4.80; Si -5.69 -3.29 -2.57; Si 1.06 0.61 -7.03; Mo -4.59 -2.66 -4.80; Mo -1.22 -0.70 -7.04; Ti -0.87 -2.25 6.94; Ti -2.39 0.36 6.94; Si -1.24 1.90 -7.05; Si 1.03 -2.03 -7.05; Ti 2.14 -2.24 6.90; Ti -0.87 2.97 6.90; Ti -5.41 -3.13 4.41; N 5.13 1.22 5.69; N 3.61 3.85 5.69; Si 6.73 3.90 -0.48; Mo 1.03 3.21 -7.04; Mo 3.30 -0.70 -7.04; Ti 6.58 3.81 2.00; Ti 3.63 0.36 6.98; Ti 2.12 2.97 6.98; Si -1.19 -3.32 -7.05; Si -3.47 0.62 -7.05; Si 3.29 1.90 -7.03; Si -3.49 -2.02 -7.04; N -0.88 -0.51 8.15; Ti -3.89 -2.25 6.94; N 2.14 -0.51 8.14; N 0.62 2.11 8.14; N -2.39 2.09 8.08; N 0.62 -3.11 8.08; N -2.37 -3.12 8.16; N -3.89 -0.51 8.16; Ti 5.11 2.96 6.89; N 3.64 2.11 8.14; Si -0.13 -0.07 -9.25; Si -6.86 -3.98 -4.80; Ti -0.89 1.25 9.25; Ti 0.64 -1.40 9.25; N 6.63 3.84 5.66; Mo 5.55 3.21 -7.06; Mo 2.17 1.26 -9.28; Si -2.33 -1.35 -9.24; Si 2.16 -1.37 -9.31; Si -0.11 2.56 -9.31; Si -5.73 -3.32 -7.04; Ti 2.15 1.24 9.36; Mo -2.37 1.25 -9.32; Mo -0.09 -2.68 -9.32; Ti -2.39 -1.38 9.38; Ti 0.59 3.85 9.29; Ti 3.63 -1.41 9.29; N -5.37 -3.11 8.08; Si -2.35 -3.98 -9.31; Si -4.63 -0.06 -9.31; Si 4.42 2.56 -9.36; Ti 5.16 1.27 9.30; Ti 3.66 3.84 9.30; Mo -4.63 -2.68 -9.28; Si 0.99 0.58 -11.33; Mo -1.24 -0.72 -11.49; Si 2.11 -1.35 11.53; Si -0.12 2.50 11.53; Si -0.16 -2.62 11.50; Si -2.35 1.17 11.50; Ti 6.64 3.85 9.06; Mo 3.27 -0.72 -11.51; Mo 1.00 3.19 -11.51; Si -3.48 -2.02 -11.31; Si -6.88 -3.98 -9.37; Si 4.35 2.52 11.54; Si -4.56 -2.64 11.51; Mo 6.64 3.85 11.58"}, "run_times": ["relaxations with the learned potential PET-MAD, which propose the guest's sites, 3 runs (81 to 135 atoms): 78 to 140 s each on 16 vCPUs (AMD EPYC, Intel Xeon).", "r²SCAN relaxation, 12 runs (81 to 135 atoms): 56 to 697 s each on 8 vCPUs (AMD EPYC, Intel Xeon).", "r²SCAN single point, with a search for lower electronic states, in the DFT code, 4 runs (81 atoms): 231 to 397 s each on 8 vCPUs (AMD EPYC).", "PBEsol stresses of the perfect crystal, for its lattice, in the DFT code (3 atoms): 20 s on 16 vCPUs (AMD EPYC).", "PBEsol single point, with a search for lower electronic states, in the DFT code, 4 runs (81 atoms): 116 to 196 s each on 8 vCPUs (AMD EPYC).", "RPBE stresses of the perfect crystal, for its lattice, in the DFT code (3 atoms): 19 s on 16 vCPUs (AMD EPYC).", "RPBE single point, with a search for lower electronic states, in the DFT code, 4 runs (81 atoms): 134 to 595 s each on 8 vCPUs (AMD EPYC, Intel Xeon).", "r²SCAN single point, with a search for lower electronic states, in the DFT code, 2 runs (135 atoms): 37 to 137 s each on one H200.", "r²SCAN single point, with a search for lower electronic states, in the DFT code, 7 runs (135 atoms): 404 to 869 s each on 16 vCPUs (AMD EPYC 9755, Intel Xeon, Intel Xeon 6975P-C, Intel Xeon Platinum 8488C).", "PBEsol single point, with a search for lower electronic states, in the DFT code (135 atoms): 260 s on 16 vCPUs (AMD EPYC).", "PBEsol single point, with a search for lower electronic states, in the DFT code, 2 runs (135 atoms): 19 to 51 s each on one H200.", "RPBE single point, with a search for lower electronic states, in the DFT code (135 atoms): 354 s on 16 vCPUs (Intel Xeon).", "RPBE single point, with a search for lower electronic states, in the DFT code, 6 runs (135 to 432 atoms): 21 to 67 s each on one H100.", "r²SCAN relaxation (135 atoms): 44 s on one H200.", "r²SCAN relaxation, 3 runs (135 atoms): 921 to 1,516 s each on 16 vCPUs (AMD EPYC, Intel Xeon).", "r²SCAN relaxation, 3 runs (135 to 432 atoms): 21 to 80 s each on one H100.", "r²SCAN single point, with a search for lower electronic states, in the DFT code, 4 runs (135 to 432 atoms): 48 to 162 s each on one H100.", "PBEsol single point, with a search for lower electronic states, in the DFT code, in which at least one calculation stopped for want of memory, 2 runs: 173 to 368 s each on 16 vCPUs (AMD EPYC, AMD EPYC 9755).", "PBEsol single point, with a search for lower electronic states, in the DFT code, 4 runs (135 to 432 atoms): 25 to 59 s each on one H100.", "rev-vdW-DF2 stresses of the perfect crystal, for its lattice, in the DFT code (3 atoms): 36 s on 16 vCPUs (Intel Xeon).", "rev-vdW-DF2 single point, with a search for lower electronic states, in the DFT code, 2 runs (81 atoms): 119 to 227 s each on 8 vCPUs (AMD EPYC, Intel Xeon).", "rev-vdW-DF2 single point, with a search for lower electronic states, in the DFT code, 2 runs (432 atoms): 25 to 33 s each on one H100."]}